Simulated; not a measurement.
{"formula": "PbNi(SeO3)2", "space_group": "Pnma", "property": "relaxed structure and formation energy", "method": {"name": "r²SCAN+U (U = 2.4 eV on Ni)", "program": "dft", "known_error": "On oxides and halides with a U in our tests, it missed measured formation enthalpies by 0.03 eV per atom and volumes by 1% on average. Its competing phases and elements may have used any of our builds. Put on one zero, their energies agreed within 0.13 meV per atom in nine of ten, but about one magnetic run in fifty ended in another state."}, "notes": ["A learned potential took the relaxation's first steps, and DFT finished it. No distortion of lower symmetry was looked for, except any that an order of spins or orbitals brings, so the crystal may be unstable against one.", "The values with spin–orbit coupling rest on a further run, with no atom moved and the spins started along c. All the others leave it out. In our tests on four compounds of Pb, formation energies lay 0.12 eV per atom below measured enthalpies on average without the coupling, and 0.03 below with it.", "The hull is built from a list of measured and predicted phases of these elements, in the same method. Most of those were relaxed by a learned potential and then loosely by DFT, which in a few left the potential's cell as it was.", "The energies of the metals with a U, and of O₂, F₂ and Cl₂, each have a shift that is fitted to measured formation enthalpies.", "A label such as Se1 counts that element's sites, in the structure's order.", "The formation energy is relative to fcc Pb, Ni's fitted energy, trigonal Se and O₂'s fitted energy.", "In our tests on oxides of divalent Mn or Ni, the gap in r²SCAN with a U was mostly too narrow, by up to 1.8 eV.", "With spin–orbit coupling a gap in r²SCAN+U is usually too narrow, so it needn't be nearer the real one than the gap without.", "r²SCAN+U can choose the wrong magnetic order, or give one to a crystal that really has none."], "caution": "Some of these results are doubtful; see the notes after them.", "structure": {"cell": {"a": 12.779, "b": 5.463, "c": 7.89}, "sites": [["Pb", "4c", 0.1227, 0.25, -0.0026], ["Ni", "4c", 0.4028, 0.25, 0.7989], ["Se", "4c", 0.2074, 0.25, 0.5045], ["Se", "4c", 0.4294, 0.25, 0.2021], ["O", "4c", 0.3388, 0.25, 0.5552], ["O", "4c", 0.4877, 0.25, 0.0145], ["O", "8d", 0.0078, 0.5099, 0.8056], ["O", "8d", 0.2084, 0.0069, 0.3687]], "relaxed_in": "r²SCAN+U (U = 2.4 eV on Ni)", "before_relaxation": {"source": "a measured one from the Crystallography Open Database", "space_group": "Pnma", "cell": {"a": 12.748, "b": 5.456, "c": 7.833}, "sites": [["Pb", "4c", 0.1239, 0.25, 0.0012], ["Ni", "4c", 0.4035, 0.25, 0.7983], ["Se", "4c", 0.2068, 0.25, 0.5033], ["Se", "4c", 0.4294, 0.25, 0.2029], ["O", "4c", 0.3383, 0.25, 0.5547], ["O", "4c", 0.4879, 0.25, 0.0156], ["O", "8d", 0.0084, 0.5105, 0.8065], ["O", "8d", 0.2073, 0.008, 0.3673]]}}, "values": {"formation_energy_eV_per_atom": -1.156, "energy_above_hull_meV_per_atom": 0, "band_gap_eV": 3.68, "gap_is_direct": false, "least_direct_gap_eV": 3.7, "density_g_per_cm3": 6.27, "volume_Å3_per_atom": 13.77, "magnetic_order": "antiferromagnetic", "kind_of_order_is_decided_in_this_method": true, "net_moment_μB_per_formula_unit": 0.0, "formation_energy_with_spin_orbit_eV_per_atom": -1.119, "band_gap_with_spin_orbit_eV": 3.27, "dimensions_of_bonding": 3, "is_polar": false, "nearest_neighbours_Å": {"Se–O": 1.66, "Ni–O": 2.02, "Pb–O": 2.54}, "neighbours": {"Pb": "8 O at 2.54 to 2.81 Å", "Ni": "6 O at 2.02 to 2.12 Å [NiO₆ octahedron, angles 84 to 98°]", "Se1 and Se2": "3 O at 1.66 to 1.74 Å [SeO₃ trigonal pyramid]", "O1 and O3": "1 Se at 1.73 to 1.74 Å, 1 Ni at 2.09 to 2.12 Å (Se–O–Ni 126 to 128°) and 2 Pb at 2.54 to 2.81 Å", "O2": "1 Se at 1.66 Å and 1 Ni at 2.02 Å (Se–O–Ni 121°)", "O4": "1 Se at 1.71 Å, 1 Ni at 2.07 Å (Se–O–Ni 134°) and 1 Pb at 2.77 Å"}, "shortest_distances_of_other_pairs_Å": {"Pb–Ni": 3.64}, "lowest_mixture_of_other_formulas": [{"formula": "NiSeO3", "space_group": "C2/c", "share_of_atoms": 0.5, "formation_energy_eV_per_atom": -1.089, "structure_is_from": "the Materials Project"}, {"formula": "PbSeO3", "space_group": "P2_1/m", "share_of_atoms": 0.5, "formation_energy_eV_per_atom": -1.206, "structure_is_from": "the Materials Project"}], "energy_above_that_mixture_meV_per_atom": -9}, "measured": ["Measured at an unlisted temperature: a = 12.748 Å, b = 5.456 Å and c = 7.833 Å (Kovrugin et al., Inorganic Chemistry, 2015; COD 4342415). The relaxed volume is 1.1% larger. In the measured cell, the relaxed fractional coordinates put every atom within 0.04 Å of its measured place.", "Measured on PbNi(SeO3)2 (α, orthorhombic): density 6.337 g/cm³ (single crystal, calculated from X-ray cell).", "Measured on PbNi(SeO3)2 (β, orthorhombic): density 5.996 g/cm³ (single crystal, calculated from X-ray cell).", "Measured: volume 13.62 Å³/atom (293 K, diffraction)."], "notes_on_the_results": {"notes": ["Through its 8 O, Pb shares edges with 2 Pb, 4 Ni and 3 Se, and corners with 2 Pb and 2 Se. Through its 6 O, Ni shares edges with 4 Pb, and corners with 6 Se. Through its 3 O, Se1 shares edges with 2 Pb, and corners with 3 Ni. Through its 3 O, Se2 shares an edge with 1 Pb, and corners with 2 Pb and 3 Ni.", "Another structure of this formula, a measured one (COD 4342418) in space group Cmc2_1, lies 7 meV per atom above the crystal.", "The relaxed crystal is itself among the listed phases, and the Materials Project or the COD lists a sample in its space group.", "Occupations of the d shells' natural orbitals, out of 1 for each spin, with U = 2.4 eV on Ni: Ni, majority 1.00 × 3, 0.99 × 2 and minority 1.00 × 2, 0.99, 0.13, 0.12.", "The band gap is indirect, from a point near k = (0, 0.33, 0.5) to the zone-boundary point k = (0.5, 0, 0). The least direct gap lies at Γ. Here k is in the reciprocal axes of the conventional cell.", "Its band edges weren't searched for again with spin–orbit coupling, so its gap with that may be too wide."]}, "run_times": {"relaxation_and_ground_state": ["The learned potential PET-OMat, first guess at the structure, which DFT may not use (40 atoms): 13 s on 4 vCPUs (AMD EPYC).", "r²SCAN+U single point, 16 runs (spin-polarised): from 12 s (40 atoms, 24 k-points, light settings) to 80 s (40 atoms, 105 k-points) on 16 vCPUs, summing to 7.7 min.", "r²SCAN+U single point (40 atoms, 24 k-points, light settings): 18 s on 4 vCPUs (AMD EPYC).", "r²SCAN+U relaxation (40 atoms, 24 k-points, spin-polarised, 8 steps): 42 s on 16 vCPUs (AMD EPYC).", "r²SCAN+U single point with band energies, 4 runs (40 atoms, spin-polarised): from 20 s (12 k-points, bands at 14 k-points) to 95 s (105 k-points, bands at 72 k-points) on 16 vCPUs (AMD EPYC), summing to 4.2 min.", "r²SCAN+U+SOC single point with band energies (40 atoms, 12 k-points, bands at 14 k-points): 86 s on 16 vCPUs (AMD EPYC).", "Together these used 3.8 vCPU-hours."]}}